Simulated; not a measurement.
{"formula": "Ni8BAs2", "space_group": "C2/m", "property": "orbital make-up of the electronic states", "method": {"name": "r²SCAN, with Löwdin's projections of the states", "program": "our DFT code", "known_error": "In our tests on 61 crystals, our DFT code and VASP agreed within 0.05 eV on a centre and 1 point on a share nine times in ten, but another choice of orbitals often changes a share by 10 to 60% of itself, and typically moves a centre by 0.1 eV, or by 0.3 for an early metal's d and 0.7 for a metal's p."}, "notes": ["Our DFT code projects the states on free atoms' orbitals, made orthogonal by Löwdin's method, and our own script averages over energy, so counts and shares are approximate.", "A shell's centre is the mean energy of the middle 80% of its filled states, over all its element's atoms, and its marks are the means around their 10% and 90% points. Its count includes its share of the bonds, so a formally empty shell has one too.", "Energies are from the Fermi level, and states are counted down to −12 eV, or −17 for B 2p, As 4s and As 4p. A shell may have gaps between its marks, so its centre is a mean and needn't be a level. Weight in a distant band can pull a mark far out, and the centre too.", "Densities of states are of both spins, and are converged to about 5%, except beside narrow peaks and in dips. Those at the Fermi level are averaged over about 0.1 eV, so beside a steep edge they take in its tail.", "The rest of the states lies in shells that aren't named, such as most elements' outer s, or in no orbital, as between the atoms. Most metals' empty p shells aren't projected on, so their neighbours' counts and shares take in part of that weight."], "values": {"filled_shells": {"Ni 3d": {"electrons_per_atom": 8.9, "centre_eV": -2.01, "lower_mark_eV": -4.1, "upper_mark_eV": -0.6}, "B 2p": {"electrons_per_atom": 2.8, "centre_eV": -4.5, "lower_mark_eV": -6.7, "upper_mark_eV": -1.7}, "As 4s": {"electrons_per_atom": 1.6, "centre_eV": -13.03, "lower_mark_eV": -14.1, "upper_mark_eV": -7.6}, "As 4p": {"electrons_per_atom": 3.8, "centre_eV": -5.75, "lower_mark_eV": -7.5, "upper_mark_eV": -2.6}}, "states_at_the_fermi_level_per_eV_per_atom": 0.46, "mean_states_per_eV_per_atom_in_ranges_from_the_fermi_level": {"−1.5 to 0 eV": 1.72, "−0.3 to 0 eV": 0.62, "0 to 0.3 eV": 0.37, "0 to 1.5 eV": 0.39}, "shares_at_the_fermi_level_percent": {"Ni 3d": 80, "As 4p": 9, "B 2p": 3, "As 4s": 2, "the rest": 6}, "states_at_the_fermi_level_per_eV_per_atom_of_its_element": {"Ni 3d": 0.51, "B 2p": 0.16, "As 4s": 0.042, "As 4p": 0.22}}, "structure": {"cell": {"a": 12.958, "b": 3.839, "c": 5.102, "beta": 110.93}, "sites": [["Ni", "4i", 0.0967, 0, 0.4057], ["Ni", "4i", 0.1463, 0, 0.945], ["Ni", "4i", 0.3004, 0, 0.7289], ["Ni", "4i", 0.4842, 0, 0.2131], ["B", "2a", 0, 0, 0], ["As", "4i", 0.3259, 0, 0.3093]], "relaxed_in": "r²SCAN", "starting_structure": "a calculated one from the Alexandria database"}, "ground_state": {"method": "r²SCAN", "program": "our DFT code", "energy_above_hull_meV_per_atom": 74, "magnetic_order": "none"}, "notes_on_the_results": {"notes": ["Within 1.5 eV of the Fermi level the density of states, per eV and atom and averaged over about 0.1 eV, is highest (2.42) at −1.00 eV. Within 1.5 eV of the Fermi level it is lowest (0.30) at the upper end of that range."]}, "run_times": {"this_property": ["Our DFT code, r²SCAN single point with density of states (11 atoms, 800 k-points, 4,536-point k-mesh for the density of states): 2.0 min on 16 vCPUs (Intel Xeon)."]}}